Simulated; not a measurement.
{"formula": "AlP", "crystal": "AlP", "space_group": "F-43m", "property": "how much a point defect lowers the lattice thermal conductivity", "of": {"defect": "Ge on P's site", "site": "4c (0.25, 0.25, 0.25)", "charge": -1, "unpaired_electrons": 0, "guest's_distance_from_that_site_in_r²SCAN_Å": 0.0, "masses_amu": {"Ge": 72.6, "P": 31.0}, "1e20_per_cm3_as_percent_of_the_atoms": 0.2}, "series": ["Defects on P's site in AlP, at a charge of −1, as scatterers of heat", "Ge on P's site in AlP, at each charge, as a scatterer of heat", "Ge on P's site in different crystals, at a charge of −1, as a scatterer of heat"], "method": {"programs": "VASP 6.6.1 for the forces, phono3py 4.13 for three-phonon scattering and the Boltzmann equation, FourPhonon 1.3 for four-phonon scattering, and our own scripts for the sum over the three lowest branches, isotope scattering (by Tamura's formula), relaxations, force constants and T-matrix", "steps": ["The defect's spin and starting structure were taken from a separate search of ours in VASP, among several structures. By that search's energies in r²SCAN, set against HSE06's band edges, this is its stable charge for Fermi levels from 0.97 to 2.28 eV above the valence-band top, in a gap of 2.28 eV.", "It was relaxed in r²SCAN in supercells of 64 and 216 sites, and from r²SCAN's structure in HSE06 and in PBEsol in 64, each at that method's own lattice constants, in a uniform background charge. Since one k-point can distort a defect in the small supercell, r²SCAN relaxed it there with 4 symmetric ones, and the force that one alone then leaves was taken out of the other two methods' relaxations. Its distances and stretching constants are given for the large supercell in r²SCAN, and for the small one in the other two.", "In each of those, force constants were calculated for the guest and its first neighbours, and for any far-moved or spin-bearing atoms and their neighbours, by moves of ±0.02 Å, with symmetry used for equivalent atoms. In r²SCAN's small supercell that was done for the nearest 17 atoms, out to about the second neighbours, and every method takes the outer ones' part from there. HSE06 and PBEsol take the change from the small supercell to the large one from r²SCAN. Further out, to about 11 Å, the change in the force constants comes from the defect's strain and the pure crystal's third-order constants.", "Each phonon's rate of scattering is the T-matrix's, which holds to all orders for one defect in an endless crystal (after Mingo and others, 2010). It's averaged over the defect's orientations, multiplied by the concentration, and added to the phonon's other rates. A rate that is given for a frequency is a weighted mean over the phonons within about 12% of it, each scaled to it as the fourth power (or within about 20% and as the square, for the pure crystal's). So near a sharp resonance it can be far from the rate at that very frequency. Mass and bonds interfere, so their separate parts don't add up to the whole. A resonance here is a frequency at which one scattering channel's phase shift rises through an odd multiple of π/2, where that channel scatters as strongly as it can. It may be sharp or very broad, and is counted only if the shift goes on by at least 0.1π before it falls back. The shifts are found with the crystal's spectrum smoothed over about 0.2% of its highest frequency, so a resonance that needs a sharper feature of that spectrum, such as a flat band's edge, isn't counted. In 200 tests on coarser grids of frequencies and wavevectors, 96% gave the same result within 3%. In the others the lowest resonance moved by up to 60%, or was found on only one grid.", "The pure crystal was relaxed in each method, at 0 K and with no thermal expansion. HSE06's was relaxed in r²SCAN with the hybrid's change in the forces and stress added, as found in a supercell of 64 atoms.", "Its harmonic force constants come from moving each atom by ±0.02 Å, in r²SCAN in a supercell of 216 atoms. HSE06's and PBEsol's are those, plus the method's own difference from r²SCAN in 64 atoms. Each supercell has one k-point, away from Γ, and a cutoff of 420 eV. The dipoles' long-range part has VASP's Born charges in PBEsol, and the electronic permittivity in r²SCAN from our DFT code. It's multiplied by 1.00 in HSE06 and 0.90 in PBEsol, as fitted to their distant force constants.", "Its third- and fourth-order constants were fitted to the forces in small, randomly shaken supercells, in r²SCAN and in PBEsol. HSE06 has no fit of its own. It takes r²SCAN's, with the third order multiplied by 1.00, the ratio of the two methods' cubic forces in one shaken supercell.", "The conductivity is the lattice's alone, with three-phonon, four-phonon and natural isotope scattering, and is a mean over directions unless one is named. Relaxation times were summed over a mesh of 29,791 wavevectors, except in the three lowest branches, which our own script summed over 6,000 distinct ones that crowd towards Γ. There the three- and four-phonon rates are interpolated, with the three-phonon ones near Γ calculated on meshes two and four times as fine. For longer waves than were calculated, both are taken to fall as the square of the frequency. What the full solution of the Boltzmann equation adds to the relaxation times' result was taken from a mesh of 9,261 wavevectors, and the tunnelling between branches was added."], "known_error": "This method missed our pass mark against measurements at 300 K. For 11 impurities that give few free carriers, r²SCAN's added thermal resistivity is typically off by a factor of 1.6, either way, where the mark was 1.5. The worst three are off by 2.5 to 3, and the conductivity itself typically by 22%. Of 21 pairs of their samples that differ clearly, 15 are in the right order. A twelfth impurity gave no result. It's much worse for dopants that give free carriers. For five in Si, 3C-SiC and GaN, the measured added resistivity is typically four times r²SCAN's, and can be far more, probably because the carriers' own scattering is left out. So these values aren't those of a crystal with that many free carriers. The change in the force constants is cut off beyond the nearest atoms, in every method alike. Against r²SCAN's own forces for a frozen sound wave, on ten dopants, that put the bonds' part of the scattering off by about 10% in the middle of the acoustic band, and by a typical factor of 1.5 (2.7 at worst) at the lowest frequencies tested, either way. Against published calculations of 12 defects, r²SCAN's added resistivity is within 40% for nine. For three shallow dopants it's about two to four times smaller than theirs, which we haven't explained."}, "results": {"r²SCAN": {"mean_conductivity_at_300_K_without_free_carriers_W_per_m_K": {"pure": 107, "1e17 per cm³": 107, "1e18 per cm³": 106, "1e19 per cm³": 95.2, "1e20 per cm³": 59.4, "1e21 per cm³": 24.7}, "defects_per_cm3_that_lower_it_by": {"a tenth": 8.5e+18, "half": 1.4e+20}, "with_1e20_defects_per_cm3": {"fall_at_300_K_percent": 45, "added_thermal_resistivity_at_300_K_m_K_per_kW": 7.5, "conductivity_at_300_K_with_part_of_the_scattering_W_per_m_K": {"the change of mass alone": 68.8, "the change of the bonds alone": 89.8}, "other_conductivities_W_per_m_K": {"at 200 K": {"pure": 195, "with_defects": 86.6}, "at 400 K": {"pure": 73.8, "with_defects": 46.1}, "at 600 K": {"pure": 44.3, "with_defects": 31.8}, "with boundaries that limit free paths to 20 nm, at 300 K": {"pure": 14.5, "with_defects": 11.4}, "with boundaries that limit free paths to 100 nm, at 300 K": {"pure": 37.5, "with_defects": 23.4}, "with boundaries that limit free paths to 1000 nm, at 300 K": {"pure": 76.3, "with_defects": 40.1}}, "below_which_half_of_the_heat_is_carried_by_relaxation_times_at_300_K": {"frequency_THz": {"pure": 3.4}, "free_path_nm": {"pure": 190}}, "mean_scattering_rates_of_phonons_at_300_K_per_ns": {"1 THz": {"by_the_defects": 0.11, "by_their_mass_alone": 0.086, "by_their_bonds_alone": 0.013, "in_the_pure_crystal": 2.7}, "1.5 THz": {"by_the_defects": 0.75, "by_their_mass_alone": 0.53, "by_their_bonds_alone": 0.072, "in_the_pure_crystal": 5.5}, "2 THz": {"by_the_defects": 4.1, "by_their_mass_alone": 2.3, "by_their_bonds_alone": 0.27, "in_the_pure_crystal": 6.9}, "3 THz": {"by_the_defects": 140, "by_their_mass_alone": 36, "by_their_bonds_alone": 3.0, "in_the_pure_crystal": 25}, "4 THz": {"by_the_defects": 86, "by_their_mass_alone": 57, "by_their_bonds_alone": 28, "in_the_pure_crystal": 40}, "6 THz": {"by_the_defects": 65, "by_their_mass_alone": 29, "by_their_bonds_alone": 32, "in_the_pure_crystal": 56}}}, "lowest_resonance": "none up to 7.2 THz, below which over 90% of the pure crystal's heat is carried", "the_guest's_neighbours": [{"to": "4 Al", "distance_Å": 2.39, "stretching_constant_eV_per_Å2": 7.9}], "P's_neighbours_in_the_pure_crystal": [{"to": "4 Al", "distance_Å": 2.37, "stretching_constant_eV_per_Å2": 6.3}], "principal_stiffnesses_against_moving_that_atom_alone_eV_per_Å2": {"Ge": [12.9, 12.9, 12.9], "P in the pure crystal": [12.5, 12.5, 12.5]}}, "HSE06": {"mean_conductivity_at_300_K_without_free_carriers_W_per_m_K": {"pure": 107, "1e17 per cm³": 107, "1e18 per cm³": 105, "1e19 per cm³": 94.4, "1e20 per cm³": 59.3, "1e21 per cm³": 25.0}, "defects_per_cm3_that_lower_it_by": {"a tenth": 8.2e+18, "half": 1.4e+20}, "with_1e20_defects_per_cm3": {"fall_at_300_K_percent": 45, "added_thermal_resistivity_at_300_K_m_K_per_kW": 7.5, "conductivity_at_300_K_with_part_of_the_scattering_W_per_m_K": {"the change of mass alone": 68.9, "the change of the bonds alone": 89.6}, "other_conductivities_W_per_m_K": {"at 200 K": {"pure": 194, "with_defects": 86.7}, "at 400 K": {"pure": 73.2, "with_defects": 45.9}, "at 600 K": {"pure": 44.3, "with_defects": 31.7}, "with boundaries that limit free paths to 20 nm, at 300 K": {"pure": 14.3, "with_defects": 11.3}, "with boundaries that limit free paths to 100 nm, at 300 K": {"pure": 36.7, "with_defects": 23.1}, "with boundaries that limit free paths to 1000 nm, at 300 K": {"pure": 75.0, "with_defects": 39.7}}, "below_which_half_of_the_heat_is_carried_by_relaxation_times_at_300_K": {"frequency_THz": {"pure": 3.2}, "free_path_nm": {"pure": 220}}, "mean_scattering_rates_of_phonons_at_300_K_per_ns": {"1 THz": {"by_the_defects": 0.11, "by_their_mass_alone": 0.087, "by_their_bonds_alone": 0.014, "in_the_pure_crystal": 2.7}, "1.5 THz": {"by_the_defects": 0.78, "by_their_mass_alone": 0.54, "by_their_bonds_alone": 0.076, "in_the_pure_crystal": 5.5}, "2 THz": {"by_the_defects": 4.3, "by_their_mass_alone": 2.4, "by_their_bonds_alone": 0.29, "in_the_pure_crystal": 6.8}, "3 THz": {"by_the_defects": 150, "by_their_mass_alone": 39, "by_their_bonds_alone": 3.7, "in_the_pure_crystal": 24}, "4 THz": {"by_the_defects": 84, "by_their_mass_alone": 55, "by_their_bonds_alone": 33, "in_the_pure_crystal": 42}, "6 THz": {"by_the_defects": 66, "by_their_mass_alone": 28, "by_their_bonds_alone": 35, "in_the_pure_crystal": 55}}}, "lowest_resonance": "none up to 7.2 THz, below which over 90% of the pure crystal's heat is carried", "the_guest's_neighbours": [{"to": "4 Al", "distance_Å": 2.39, "stretching_constant_eV_per_Å2": 8.1}], "P's_neighbours_in_the_pure_crystal": [{"to": "4 Al", "distance_Å": 2.37, "stretching_constant_eV_per_Å2": 6.5}], "principal_stiffnesses_against_moving_that_atom_alone_eV_per_Å2": {"Ge": [13.0, 13.0, 13.0], "P in the pure crystal": [12.7, 12.7, 12.7]}}, "PBEsol": {"mean_conductivity_at_300_K_without_free_carriers_W_per_m_K": {"pure": 84.3, "1e17 per cm³": 84.1, "1e18 per cm³": 82.8, "1e19 per cm³": 74.1, "1e20 per cm³": 49.4, "1e21 per cm³": 22.5}, "defects_per_cm3_that_lower_it_by": {"a tenth": 7.7e+18, "half": 1.7e+20}, "with_1e20_defects_per_cm3": {"fall_at_300_K_percent": 41, "added_thermal_resistivity_at_300_K_m_K_per_kW": 8.4, "conductivity_at_300_K_with_part_of_the_scattering_W_per_m_K": {"the change of mass alone": 57.6, "the change of the bonds alone": 72.1}, "other_conductivities_W_per_m_K": {"at 200 K": {"pure": 153, "with_defects": 73.9}, "at 400 K": {"pure": 57.6, "with_defects": 37.6}, "at 600 K": {"pure": 34.6, "with_defects": 25.4}, "with boundaries that limit free paths to 20 nm, at 300 K": {"pure": 12.0, "with_defects": 9.68}, "with boundaries that limit free paths to 100 nm, at 300 K": {"pure": 28.6, "with_defects": 19.1}, "with boundaries that limit free paths to 1000 nm, at 300 K": {"pure": 57.2, "with_defects": 32.4}}, "below_which_half_of_the_heat_is_carried_by_relaxation_times_at_300_K": {"frequency_THz": {"pure": 2.6}, "free_path_nm": {"pure": 310}}, "mean_scattering_rates_of_phonons_at_300_K_per_ns": {"1 THz": {"by_the_defects": 0.15, "by_their_mass_alone": 0.11, "by_their_bonds_alone": 0.025, "in_the_pure_crystal": 3.0}, "1.5 THz": {"by_the_defects": 1.2, "by_their_mass_alone": 0.72, "by_their_bonds_alone": 0.14, "in_the_pure_crystal": 6.0}, "2 THz": {"by_the_defects": 8.7, "by_their_mass_alone": 3.5, "by_their_bonds_alone": 0.58, "in_the_pure_crystal": 7.8}, "3 THz": {"by_the_defects": 130, "by_their_mass_alone": 58, "by_their_bonds_alone": 18, "in_the_pure_crystal": 37}, "4 THz": {"by_the_defects": 72, "by_their_mass_alone": 37, "by_their_bonds_alone": 56, "in_the_pure_crystal": 71}, "6 THz": {"by_the_defects": 55, "by_their_mass_alone": 23, "by_their_bonds_alone": 38, "in_the_pure_crystal": 87}}}, "lowest_resonance": {"frequency_THz": 2.8}, "the_guest's_neighbours": [{"to": "4 Al", "distance_Å": 2.39, "stretching_constant_eV_per_Å2": 7.8}], "P's_neighbours_in_the_pure_crystal": [{"to": "4 Al", "distance_Å": 2.37, "stretching_constant_eV_per_Å2": 6.3}], "principal_stiffnesses_against_moving_that_atom_alone_eV_per_Å2": {"Ge": [12.0, 12.0, 12.0], "P in the pure crystal": [11.8, 11.8, 11.8]}}}, "agreement": "At 300 K, 1e20 of these defects per cm³ lower the mean conductivity by 45% in r²SCAN, 45% in HSE06 and 41% in PBEsol. So the methods agree closely on the added resistivity, whose largest value is 1.11 times the smallest. Beside that of the P that it replaces, the guest's mean stiffness is 3% higher in r²SCAN, 3% higher in HSE06 and 2% higher in PBEsol. In every method the change of mass alone scatters more than that of the bonds. The lowest resonance is at 2.8 THz in PBEsol, but r²SCAN and HSE06 have none in the range that was searched.", "structure": {"host": {"cell_in_Å": {"r²SCAN": {"a": 5.473}, "HSE06": {"a": 5.47}, "PBEsol": {"a": 5.471}}, "sites_in_r²SCAN": [["Al", "4a", 0.0, 0.0, 0.0], ["P", "4c", 0.25, 0.25, 0.25]], "starting_structure": "a measured one from the Crystallography Open Database"}, "the_guest's_place_in_r²SCAN_as_fractions_of_the_cell": [0.25, 0.25, 0.25], "nearby_atoms_in_r²SCAN_in_Å_from_the_guest_with_x_along_a_and_y_in_the_plane_of_a_and_b": [["Ge", 0.0, 0.0, 0.0], ["Al", -1.38, -1.38, -1.38], ["Al", 1.38, 1.38, -1.38], ["Al", 1.38, -1.38, 1.38], ["Al", -1.38, 1.38, 1.38], ["P", 2.76, 2.76, -0.01], ["P", -2.76, -2.76, -0.01], ["P", -2.76, -0.01, -2.76], ["P", 0.01, 2.76, -2.76], ["P", 2.76, -0.01, 2.76], ["P", 0.01, -2.76, 2.76], ["P", 2.76, -2.76, 0.01], ["P", -0.01, -2.76, -2.76], ["P", 2.76, 0.01, -2.76], ["P", -2.76, 2.76, 0.01], ["P", -2.76, 0.01, 2.76], ["P", -0.01, 2.76, 2.76]]}, "notes": {"on all the methods": ["These values are for this defect alone, spread at random, with no clusters or precipitates. The higher concentrations may be far more than the crystal can dissolve.", "A charged defect comes with free carriers or with other defects that balance its charge, and their own scattering is left out, as is any heat that carriers conduct. For a shallow dopant, the free carriers can scatter more than the dopant does.", "The charge's pull on the ions is included only within the supercell. In 16 tests in r²SCAN, carrying it on to 11 Å by Coulomb's law typically raised the added resistivity by about 10% (from −4 to +21%), so it's probably a little low here, unless other charges screen that pull. The rates at the lowest frequencies typically rose by half, and at most nearly threefold, while some others fell. In 56 more tests it moved the lowest resonance by over 10% in about a tenth, and at most by a factor of two.", "Spin–orbit coupling is left out.", "In r²SCAN, the added resistivity at 1e20 per cm³ changes by 0.13% without the finest mesh of wavevectors, by relaxation times, and by 4.3% if the second neighbours' own force constants come from the strain alone.", "The pure crystal's own force constants and scattering rates were calculated once beforehand, in 86 core-hours, which the runs below leave out.", "VASP prints its BRMIX warning once in a charged cell's first, rough run, since that starts from neutral atoms' density. That one is harmless."]}, "run_times": ["r²SCAN relaxation in VASP, 2 runs (64 to 216 atoms): 239 to 614 s each on 32 vCPUs (AMD EPYC, Intel Xeon).", "r²SCAN relaxation in VASP (64 atoms): 57 s on 16 vCPUs (AMD EPYC).", "r²SCAN force constants in VASP (64 atoms): 433 s on 16 vCPUs (AMD EPYC).", "the change in the force constants, and the supercell's stability, 4 runs: 1 to 3 s each on 4 vCPUs (AMD EPYC, Intel Xeon).", "r²SCAN force constants in VASP, 2 runs (216 atoms): 934 to 1,298 s each on 32 vCPUs (AMD EPYC).", "the T-matrix, and the Boltzmann equation in phono3py, 3 runs: 263 to 352 s each on 16 vCPUs (AMD EPYC, Intel Xeon).", "the scattering's phase shifts, for any resonances, 3 runs: 78 to 85 s each on 16 vCPUs (AMD EPYC, Intel Xeon).", "HSE06 relaxation in VASP (64 atoms): 280 s on 16 vCPUs (AMD EPYC).", "HSE06 force constants in VASP (64 atoms): 969 s on 16 vCPUs (AMD EPYC).", "PBEsol relaxation in VASP (64 atoms): 39 s on 16 vCPUs (AMD EPYC).", "PBEsol force constants in VASP (64 atoms): 179 s on 16 vCPUs (AMD EPYC)."]}